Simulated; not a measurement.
{"conductor": "TaN (WC type)", "boundary": "(30-31) twin boundary", "disorientation_deg": 33, "series": ["The resistance of grain boundaries in TaN (WC type): twins by 180° on planes through [1-210]", "The resistance of grain boundaries in TaN (WC type): twins by 180° about the boundary's normal", "The resistance of the (30-31) twin boundary in WC type conductors"], "method": "Landauer transmission at zero bias between two semi-infinite perfect crystals, from plane-wave PAW DFT in our DFT code, in r²SCAN, PBEsol, LAK (the meta-GGA of Lebeda, Aschebrock and Kümmel) and PBEsol+SOC (with spin–orbit coupling), all on one structure. The junction's potential comes from a slab of 166 atoms, with about 25 Å or more of each crystal, k-points that span 57 Å or more, Fermi–Dirac occupations at 300 K and no search for lower electronic states. Each crystal's potential comes from a bulk run of its own. The plane waves fade out smoothly around 510 eV in r²SCAN, 480 eV in PBEsol, 570 eV in LAK and 480 eV in PBEsol+SOC. The conductance per area, G, is averaged over the electrons' energies at 300 K, with the atoms at rest, and is summed over 1,234 inequivalent k-points in r²SCAN, which the program refined. With G₁ and G₂ the perfect crystals' ballistic conductances, the specific resistance is 1/G − (1/G₁ + 1/G₂)/2, a formula that takes the arriving electrons' directions to be randomised. 1 fΩ m² is 10⁻¹⁵ Ω m². In r²SCAN, PBEsol, LAK and PBEsol+SOC we left out the program's second self-consistent run, at 300 K and on refined k-points.", "structure_found_by": "The clean boundary is flat, ordered and at 0 K. 6,795 trials on interatomic potentials, ranked by the learned potential PET-MAD, proposed its forms, at the crystal's own composition. r²SCAN relaxed the best in a periodic bicrystal, whose boundaries are about 13 Å apart, and this is the lowest that ended soundly, or the simplest that ties with it. It was then set between two perfect crystals at r²SCAN's lattice, which were held at the offset of that bicrystal's grains, and r²SCAN relaxed the 19 Å between them again, in a slab with about 7 Å or more of each.", "tests": "On 15 ordered grain boundaries in 11 conductors, 25 Å of each crystal in the slab changed the resistance by at most 0.5%. Relaxing a region about 10 Å thicker around each of those boundaries changed its resistance by at most 2%. As a second code, SIESTA with TBtrans repeated 200 of our smaller ordered boundaries in PBEsol, on the same structures and by the same formula. Of those, 95 had a guest, and 183 were drawn at random. It gave no result on 2 more. Our DFT code's whole resistance differed from SIESTA's by a median 1.3%, and by at most 20%.", "lab_check": "We found no usable measurement of the resistance of a boundary or fault in such a compound. On elemental metals' clean boundaries this method missed its lab check, as in earlier studies, since real polycrystals resisted up to several times as much.", "doubts": ["Some of these results are doubtful; see the notes after them."], "results": {"r²SCAN": {"specific_resistance_fOhm_m2": 75.9, "conductance_per_fOhm_m2": 0.009498, "perfect_crystal's_ballistic_conductance_per_fOhm_m2": 0.0341, "percent_of_channels_reflected": 72.1, "program's_estimate_of_the_k_sum's_error_in_the_conductance_percent": 0.9}, "PBEsol": {"specific_resistance_fOhm_m2": 99.0, "conductance_per_fOhm_m2": 0.008232, "perfect_crystal's_ballistic_conductance_per_fOhm_m2": 0.0445, "percent_of_channels_reflected": 81.5, "program's_estimate_of_the_k_sum's_error_in_the_conductance_percent": 0.9}, "LAK": {"specific_resistance_fOhm_m2": 91.4, "conductance_per_fOhm_m2": 0.007883, "perfect_crystal's_ballistic_conductance_per_fOhm_m2": 0.0282, "percent_of_channels_reflected": 72.1, "program's_estimate_of_the_k_sum's_error_in_the_conductance_percent": 1.0}, "PBEsol+SOC": {"specific_resistance_fOhm_m2": 192, "conductance_per_fOhm_m2": 0.003999, "perfect_crystal's_ballistic_conductance_per_fOhm_m2": 0.0172, "percent_of_channels_reflected": 76.7, "program's_estimate_of_the_k_sum's_error_in_the_conductance_percent": 0.8}}, "range_across_methods_as_percent_of_their_mean": 101.2, "resistivity_that_one_such_boundary_across_a_line_every_10_nm_would_add_uOhm_cm": {"r²SCAN": 759, "PBEsol": 990, "LAK": 914, "PBEsol+SOC": 1920}, "copper_calculated_likewise": {"boundary": "Σ5 (210)[001] symmetric tilt boundary", "specific_resistance_fOhm_m2": {"r²SCAN": 0.142, "PBEsol": 0.14, "LAK": 0.146}, "this_boundary's_over_that": {"r²SCAN": 530, "PBEsol": 710, "LAK": 630}}, "the_boundary": {"about": "In r²SCAN, for the clean boundary in the periodic bicrystal. A bond joins unlike atoms within 2.78 Å. An atom is disturbed if its neighbours lie, as a root mean square, over a tenth of the shortest bond from their places in either grain.", "lattice_constants_A": [2.937, 2.937, 2.885], "energy_J_m2": 2.506, "excess_volume_A3_per_A2": 0.67, "repeat's_area_A2": 26.5, "the_boundary's_plane_is": "no mirror or glide plane", "disturbed_atoms_per_nm2": 52.9, "net_bonds_missing_per_nm2": 18.9, "shortest_distances_A": {"bicrystal": {"N–N": 2.49, "N–Ta": 2.07, "Ta–Ta": 2.87}, "bulk": {"N–N": 2.88, "N–Ta": 2.23, "Ta–Ta": 2.88}}}, "its_electrons": {"method": "r²SCAN", "percent_reflected_at_0.15_eV_below_the_Fermi_level_at_it_and_0.15_eV_above": [82, 69, 82], "least_and_most_Bader_charge_e": {"between_the_crystals": {"Ta": [1.27, 2.08], "N": [-1.71, -1.64]}, "in_the_lower_crystal": {"Ta": 1.66, "N": -1.66}}}, "structure": {"repeat_in_the_plane_A": [[2.9365, 0.0, 0.0], [-1.4683, 9.0202, 0.0]], "lower_crystal": {"fills_the_heights_below_A": 3.545, "vectors_A": [[-2.9365, 0.0, 0.0], [-1.4683, -9.0202, 0.0], [0.0, -2.7677, 0.8133]], "atoms_A": [["Ta", 2.202, 3.996, 4.561], ["N", 2.202, 3.09, 6.594]]}, "atoms_between_A": [["Ta", -0.734, 6.762, 3.746], ["N", 0.734, 2.372, 4.159], ["Ta", 2.202, 3.995, 4.562], ["N", -0.734, 8.626, 4.969], ["Ta", 2.202, 1.229, 5.376], ["N", -0.734, 5.857, 5.783], ["Ta", 0.734, 7.48, 6.184], ["N", 2.202, 3.089, 6.602], ["Ta", 0.734, 4.714, 7.009], ["N", 2.202, 0.326, 7.411], ["Ta", 0.734, 1.947, 7.82], ["N", 0.734, 6.563, 8.219], ["Ta", -0.734, 8.192, 8.624], ["N", 0.734, 3.816, 9.028], ["Ta", -0.734, 5.439, 9.464], ["N", 0.734, 1.053, 9.864], ["Ta", 2.202, 2.671, 10.271], ["N", -0.734, 7.353, 10.565], ["Ta", 0.734, 8.888, 11.043], ["N", 2.202, 4.475, 11.394], ["Ta", -0.734, 6.433, 12.42], ["N", 2.202, 1.853, 12.445], ["Ta", 0.734, 3.581, 12.67], ["Ta", 0.734, 0.444, 13.465], ["N", -0.734, 4.574, 13.877], ["N", -0.734, 7.385, 14.49], ["Ta", 0.734, 5.662, 14.97], ["N", 0.734, 1.104, 15.49], ["Ta", 0.734, 8.495, 15.791], ["N", 0.734, 3.904, 16.326], ["Ta", 2.202, 2.284, 16.595], ["N", 0.734, 6.645, 16.999], ["Ta", -0.734, 5.024, 17.448], ["N", 2.202, 0.414, 17.826], ["Ta", -0.734, 7.796, 18.233], ["N", 2.202, 3.152, 18.646], ["Ta", 0.734, 1.544, 19.044], ["N", -0.734, 5.938, 19.464], ["Ta", 0.734, 4.306, 19.877], ["N", -0.734, 8.701, 20.269], ["Ta", 0.734, 7.078, 20.677], ["N", 0.734, 2.441, 21.088], ["Ta", 2.202, 0.823, 21.492], ["N", 0.734, 5.216, 21.903]], "upper_crystal": {"fills_the_heights_above_A": 22.103, "vectors_A": [[2.9365, 0.0, 0.0], [1.4683, 9.0202, 0.0], [0.0, 2.7677, 0.8133]], "atoms_A": [["Ta", -0.734, 5.025, 17.427], ["N", -0.734, 5.93, 19.46]]}}, "notes_on_the_results": {"doubts": ["In r²SCAN, PBEsol, LAK and PBEsol+SOC: a crystal has few channels. ", "In PBEsol+SOC: the program warned of cutoff below recommended."]}, "run_times": ["r²SCAN relaxation between two leads, in our DFT code (78 atoms): 241 s on 32 vCPUs (Intel Xeon).", "r²SCAN transmission in our DFT code (166 atoms): 227 s on one H100.", "PBEsol transmission in our DFT code (166 atoms): 209 s on one H100.", "LAK transmission in our DFT code (166 atoms): 235 s on one H100.", "transmission in our DFT code, with no result as it ran out of memory: 209 s on one H100.", "PBEsol+SOC transmission in our DFT code, in which at least one calculation stopped for want of memory: 532 s on 32 vCPUs (Intel Xeon).", "PBEsol+SOC transmission in our DFT code (166 atoms): 1,607 s on one H100."]}